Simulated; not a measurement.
{"title": "SiCl₄ leaving (*Si)SiCl₃, with a neighbour's Cl, on Si(100)-(2×1), with one Cl on each dimer atom (after 2 HCl)", "sort": "elimination of a saturated product", "process": "chemical etching, by neutral molecules or atoms in a vacuum, with no ions, light or solvent", "equation": "(*Si)SiCl₃ + *Si–Cl → *Si–*Si + SiCl₄(g), where the two that stay were already bonded before the step", "notation": "A star marks an atom that is bound to the rest of the solid, a dot a dangling bond, and (g) one molecule or atom in the gas.", "surface": "Si(100)-(2×1), with one Cl on each dimer atom. The surface had already been through (*Si)₂(*SiCl)SiCl + HCl(g) → (*Si)₂SiCl₂ + *SiHCl. Then came (*Si)₂SiCl₂ + HCl(g) → (*Si)SiCl₃ + *SiH. Each earlier step gave the lowest such product that a search found, whatever its barrier.", "series": [{"series": "A surface atom takes a neighbour's end group (the atom's end groups: Cl₃; the atom's bonds to the solid: 1; the earlier steps: 2 × HCl; the group that moves: Cl)", "what_changes": "the surface and its site", "here": "Si(100)-(2×1), with one Cl on each dimer atom; site 1; (*Si)SiCl₃"}, {"series": "A surface atom takes a neighbour's end group (the surface: Si(100)-(2×1), with one X on each dimer atom; the site: 1; the atom's end groups: X₃; the atom's bonds to the solid: 1; the earlier steps: 2 × HX; the group that moves: X)", "what_changes": "the halogen X", "here": "Cl"}], "method": {"slab": "The slab was cut from the bulk crystal, with 7 atomic layers and an H-capped back. The lowest 2 layers and their H are held. For this record DFT relaxed all but the 32 held atoms of the slab's 84 (Si₅₆H₁₈Cl₁₀), in a periodic cell of 10.87 by 10.87 Å at 90° (1.18 nm²) that is 27.5 Å high.", "dft": "Plane-wave PAW DFT, with a cutoff of 510 eV (around which the plane waves fade out), a 2×2 mesh of k-points shifted from Γ by 0.5 and 0.5 of a step, Gaussian smearing of 0.01 eV and a dipole correction. Each gas is one molecule in a box, at the same cutoff. Structures were converged on r²SCAN+rVV10's own forces, to 0.03 eV/Å unless a doubt says otherwise, by our optimiser, in which a learned potential only chooses the next point. Each energy is then a single point with a search for lower electronic states, magnetic ones included. The values in HSE06-D3(BJ), rev-vdW-DF2 and RPBE are such single points on r²SCAN+rVV10's structures, and not those methods' own minima or saddles. RPBE has no dispersion term, so can put a state that dispersion binds, as it does a large adsorbed molecule, far too high.", "search": "Paths were searched with the potential PET-MAD (PET-MAD-S 1.6, learned from r²SCAN without spin), with D3(BJ) added. From 1 choice of reacting atoms it relaxed 95 poses with the bonds half made, tried to climb from 1 of them to saddles, and drove the bonds from 10 other starts, and found 10 paths, repeats included. 2 of the lowest paths were then tried in DFT. The record gives the lowest, preferring those without side reactions. Each saddle has a negative curvature in DFT, and was followed down on both sides. A lower path, or another reaction altogether, may exist. Beside those counts, a second search from 21 new starts, with another learned potential, offered DFT one further path. The lowest product was also sought by a second search, from new starts.", "clusters": "A value “on a cluster” is the slab's in HSE06-D3(BJ), plus the named method's less HSE06-D3(BJ)'s on H12Cl4Si8, which is cut from each structure around the reacting atoms, with H on its 12 cut bonds. A gas is its own cluster. Those runs are the DFT code's, all-electron and scalar-relativistic, with the functionals in x2c-TZVPPall with added diffuse functions, and with no counterpoise correction. CCSD(T) is on restricted Hartree–Fock orbitals, with a frozen core and frozen natural orbitals, in x2c-TZVPPall, and MP2 adds the step to x2c-QZVPPall with diffuse functions, without extrapolating. Whatever the cluster leaves out, such as most of a molecule's binding by dispersion, stays the hybrid's. As a test of the cut, the change from r²SCAN+rVV10 to HSE06-D3(BJ) in the barrier differs by 0.03 eV between cluster and slab, or 2% of that value.", "zero_point_terms": "They are harmonic, from the vibrations of 11 atoms at and around the reacting bonds, with all the others held."}, "known_errors": ["Against seven measured activation energies of eliminations from silanes, halodisilanes and germanes in the gas, r²SCAN+rVV10 with zero-point terms was off by 0.18 eV on average (8%), and missed our mark on the changes between like reactions (0.28 eV off, or about 100% of their mean size). On those molecules ωB97M-V (7%) and CCSD(T) (5%) met our marks. Taking SiF₂, SiCl₂, GeCl₂ or GeBr₂ out of a whole dimer on a perfect (100) terrace needed about twice the energy that their measured desorption temperatures imply (2.1 eV or 93% more, for an assumed prefactor of 10¹⁴ per second), which missed our mark, so a real face probably loses them by another route.", "In a random 44 steps with a whole barrier, a harder search from another seed moved that by a mean 0.04 eV (3%), and lowered no highest saddle by over 0.05 eV, but in two it found only a barrier 0.3 or 0.5 eV (5 or 48%) higher. Of eight with a partial or stray path, it lowered one by 1.05 eV (75% of those barriers' mean). Of 11 with no barrier, it gave a saddle in one. ", "Energies are electronic ones, extrapolated to no smearing, with no zero-point, thermal or entropy terms and no spin–orbit coupling. They hold for this slab and coverage, and the slab's size wasn't varied for this case.", "A surface that earlier steps prepared may not be in its lowest form. ", "The earlier steps leave the group in a pit, where its neighbours' new atoms can press on it, and its leaving relieves that strain. "], "doubts": ["Some of these results are doubtful; see the notes after them."], "reacting_bonds": {"mechanism_searched": "The reacting Si atom takes Cl from a nearby atom, and leaves. The two atoms that lose a bond are free to join.", "site_and_mechanism": "from a nearby atom", "bonds_to_form": ["Si49–Cl80"], "bonds_to_break": ["Si56–Cl80", "Si49–Si48"], "pairs_that_the_search_drew_together": ["Si56–Si48"]}, "outcome": "One saddle was found on the path.", "values": [{"quantity": "barrier", "definition": "The energy of the saddle less that of the surface before the step.", "eV": {"r²SCAN+rVV10": 1.52, "CCSD(T) on a cluster": 1.68, "HSE06-D3(BJ)": 1.56, "rev-vdW-DF2": 1.31, "RPBE": 0.73, "ωB97M-V on a cluster": 1.68}, "agreement": "The slab's 3 methods with dispersion span 0.25 eV, or 16% of r²SCAN+rVV10's value.", "zero_point_term_to_add_eV": {"r²SCAN+rVV10": -0.03}}, {"quantity": "reverse barrier", "definition": "The energy of the saddle less that of the path's end.", "eV": {"r²SCAN+rVV10": 0.76, "CCSD(T) on a cluster": 0.94, "HSE06-D3(BJ)": 0.74, "rev-vdW-DF2": 0.67, "RPBE": 1.19, "ωB97M-V on a cluster": 0.89}, "agreement": "The slab's 3 methods with dispersion span 0.09 eV, or 12% of r²SCAN+rVV10's value.", "zero_point_term_to_add_eV": {"r²SCAN+rVV10": 0.0}}, {"quantity": "reaction energy", "definition": "The energy of the products apart less that of the surface before the step. It's negative where the step releases energy. The surface after is the lowest of 2 relaxed forms.", "eV": {"r²SCAN+rVV10": 1.07, "CCSD(T) on a cluster": 1.16, "HSE06-D3(BJ)": 1.35, "rev-vdW-DF2": 0.93, "RPBE": -0.89, "ωB97M-V on a cluster": 1.26}, "agreement": "The slab's 3 methods with dispersion agree on the sign, and span 0.42 eV, or 39% of r²SCAN+rVV10's value. RPBE, without dispersion, has the opposite sign to r²SCAN+rVV10.", "zero_point_term_to_add_eV": {"r²SCAN+rVV10": -0.04}}, {"quantity": "reaction energy before anything leaves", "definition": "The energy of the path's end less that of the surface before the step.", "eV": {"r²SCAN+rVV10": 0.76, "CCSD(T) on a cluster": 0.74, "HSE06-D3(BJ)": 0.82, "rev-vdW-DF2": 0.63, "RPBE": -0.46, "ωB97M-V on a cluster": 0.79}, "agreement": "The slab's 3 methods with dispersion agree on the sign, and span 0.19 eV, or 25% of r²SCAN+rVV10's value. RPBE, without dispersion, has the opposite sign to r²SCAN+rVV10.", "zero_point_term_to_add_eV": {"r²SCAN+rVV10": -0.03}}, {"quantity": "desorption energy of what leaves", "definition": "The energy of the products apart less that of the path's end. It includes the surface's relaxation afterwards, and no barrier to it was searched for.", "eV": {"r²SCAN+rVV10": 0.31, "CCSD(T) on a cluster": 0.42, "HSE06-D3(BJ)": 0.53, "rev-vdW-DF2": 0.3, "RPBE": -0.44, "ωB97M-V on a cluster": 0.47}, "agreement": "The slab's 3 methods with dispersion agree on the sign, and span 0.23 eV, or 74% of r²SCAN+rVV10's value. RPBE, without dispersion, has the opposite sign to r²SCAN+rVV10.", "zero_point_term_to_add_eV": {"r²SCAN+rVV10": -0.02}}], "rate_constants": {"about": "log₁₀ of rates in s⁻¹ over one saddle at one site, by harmonic transition-state theory. Each takes its method's energies, and r²SCAN+rVV10's quantum vibrations of the atoms that the zero-point terms cover, with those under 50 cm⁻¹ raised to that. The spread is that of the methods with dispersion. It isn't the whole error, since tunnelling, other paths, anharmonic motion and the other atoms' entropy are left out. None is given where a barrier is too low for the theory, or from a molecule that the method binds by under 3kT. They haven't been checked against measurements, and aren't rates of growth or etching.", "tables": [{"of": "From the surface before the step over the saddle.", "rates": [{"celsius": 25, "log10_per_second": {"r²SCAN+rVV10": -11.9, "CCSD(T) on a cluster": -14.7, "HSE06-D3(BJ)": -12.7, "rev-vdW-DF2": -8.4, "RPBE": 1.3, "ωB97M-V on a cluster": -14.7}, "spread_in_decades": 6.3}, {"celsius": 250, "log10_per_second": {"r²SCAN+rVV10": -1.0, "CCSD(T) on a cluster": -2.5, "HSE06-D3(BJ)": -1.4, "rev-vdW-DF2": 1.0, "RPBE": 6.6, "ωB97M-V on a cluster": -2.5}, "spread_in_decades": 3.5}, {"celsius": 600, "log10_per_second": {"r²SCAN+rVV10": 4.8, "CCSD(T) on a cluster": 3.9, "HSE06-D3(BJ)": 4.6, "rev-vdW-DF2": 6.1, "RPBE": 9.4, "ωB97M-V on a cluster": 3.9}, "spread_in_decades": 2.2}]}, {"of": "Backwards from the path's end over the saddle.", "rates": [{"celsius": 25, "log10_per_second": {"r²SCAN+rVV10": -0.8, "CCSD(T) on a cluster": -3.9, "HSE06-D3(BJ)": -0.6, "rev-vdW-DF2": 0.6, "RPBE": null, "ωB97M-V on a cluster": -3.1}, "spread_in_decades": 4.5}, {"celsius": 250, "log10_per_second": {"r²SCAN+rVV10": 4.6, "CCSD(T) on a cluster": 2.8, "HSE06-D3(BJ)": 4.7, "rev-vdW-DF2": 5.4, "RPBE": null, "ωB97M-V on a cluster": 3.3}, "spread_in_decades": 2.6}, {"celsius": 600, "log10_per_second": {"r²SCAN+rVV10": 7.5, "CCSD(T) on a cluster": 6.4, "HSE06-D3(BJ)": 7.6, "rev-vdW-DF2": 8.0, "RPBE": null, "ωB97M-V on a cluster": 6.7}, "spread_in_decades": 1.6}]}]}, "notes": ["A separate search over sites and conformers found no product of this equation alone that lies more than 0.05 eV below this path's.", "HSE06-D3(BJ)'s values, and those on a cluster that build on them, are less sure, since the program warned of the path's end (dispersion reference change)."], "states": {"about": "All of these are r²SCAN+rVV10's, unless a key names another method. An atom's number is its place in the cell, and a bonded neighbour is any atom within about 1.3 times the sum of the covalent radii, which at a saddle can be a mere contact. Energies count from the surface before the step, with any arriving gas far away. An imaginary wavenumber is from DFT's curvature along a direction that the optimiser's model gave, so its size is a lower limit. Bader's charges are left out where their basins were doubtful, and on a slab with covalent bonds between like atoms, where their signs can mislead. Löwdin's are on another scale, and are too positive by the electrons that their orbitals miss, as their mean shows. A slab's gap and edges are those of the whole thin slab at its k-points, surface states and underside included, so they aren't the material's own. Those points omit Γ, so they can overstate even the slab's gap, and serve only to compare states. Where a molecule has no bound empty level, its LUMO is a state of its box. The dipole is the whole cell's, and is positive where its positive end is on top.", "in_order": [{"state": "the surface before the step", "is": "a minimum", "energy_eV": 0.0, "lengths_Å": {"Si49–Cl80": 3.67, "Si56–Cl80": 2.06, "Si49–Si48": 2.39, "Si56–Si48": 2.39}, "bonded_neighbours_Å": {"Si48": "Si49 2.39, Si56 2.39, Si33 2.40, Si36 2.41", "Si49": "Cl73 2.04, Cl83 2.04, Cl81 2.04, Si48 2.39", "Si56": "Cl80 2.06, Si47 2.33, Si48 2.39, Si51 2.41", "Cl80": "Si56 2.06"}, "loewdin_charges_e": {"Si48": -0.02, "Si49": 0.88, "Si56": 0.35, "Cl80": -0.19, "mean of all atoms": 0.04}, "gap_eV": {"r²SCAN+rVV10": 1.65, "HSE06-D3(BJ)": 2.1}, "band_edges_from_the_vacuum_eV": {"r²SCAN+rVV10": {"highest_filled": -6.19, "lowest_empty": -4.54}, "HSE06-D3(BJ)": {"highest_filled": -6.52, "lowest_empty": -4.42}}, "dipole_e_Å": -0.62}, {"state": "the path's start", "is": "a minimum", "energy_eV": 0.0, "lengths_Å": {"Si49–Cl80": 3.67, "Si56–Cl80": 2.06, "Si49–Si48": 2.39, "Si56–Si48": 2.39}}, {"state": "the saddle", "is": "a saddle", "energy_eV": 1.52, "lengths_Å": {"Si49–Cl80": 2.33, "Si56–Cl80": 2.22, "Si49–Si48": 3.61, "Si56–Si48": 2.3}, "angles_deg": {"Si56–Cl80–Si49": 108, "Si48–Si49–Cl80": 67}, "imaginary_wavenumber_per_cm": 135, "bonded_neighbours_Å": {"Si48": "Si56 2.30, Si36 2.37, Si33 2.39", "Si49": "Cl81 2.02, Cl83 2.03, Cl73 2.03, Cl80 2.33", "Si56": "Cl80 2.22, Si48 2.30, Si47 2.32, Si51 2.42", "Cl80": "Si56 2.22, Si49 2.33"}, "loewdin_charges_e": {"Si48": -0.17, "Si49": 1.03, "Si56": 0.26, "Cl80": -0.04, "mean of all atoms": 0.04}, "gap_eV": {"r²SCAN+rVV10": 1.12, "HSE06-D3(BJ)": 1.49}, "dipole_e_Å": -0.32}, {"state": "the path's end", "is": "a minimum", "energy_eV": 0.76, "lengths_Å": {"Si49–Cl80": 2.04, "Si56–Cl80": 3.23, "Si49–Si48": 4.96, "Si56–Si48": 2.23}, "bonded_neighbours_Å": {"Si48": "Si56 2.23, Si36 2.36, Si33 2.36", "Si49": "Cl81 2.02, Cl73 2.02, Cl83 2.02, Cl80 2.04", "Si56": "Si48 2.23, Si47 2.29, Si51 2.38", "Cl80": "Si49 2.04"}, "loewdin_charges_e": {"Si48": -0.11, "Si49": 1.17, "Si56": 0.16, "Cl80": -0.18, "mean of all atoms": 0.04}, "gap_eV": {"r²SCAN+rVV10": 0.95, "HSE06-D3(BJ)": 1.32}, "dipole_e_Å": -0.38}, {"state": "the surface after the step", "is": "a minimum", "lengths_Å": {"Si56–Si48": 2.27}, "bonded_neighbours_Å": {"Si48": "Si56 2.27, Si36 2.30, Si33 2.35", "Si56": "Si48 2.27, Si47 2.38, Si51 2.42"}, "loewdin_charges_e": {"Si48": 0.16, "Si56": -0.06, "mean of all atoms": 0.04}, "gap_eV": {"r²SCAN+rVV10": 1.18, "HSE06-D3(BJ)": 1.57}, "band_edges_from_the_vacuum_eV": {"r²SCAN+rVV10": {"highest_filled": -6.12, "lowest_empty": -4.94}, "HSE06-D3(BJ)": {"highest_filled": -6.39, "lowest_empty": -4.82}}, "dipole_e_Å": -0.64}, {"state": "the leaving gas", "is": "a molecule of SiCl₄", "lengths_Å": {"Si49–Cl80": 2.02}, "bonded_neighbours_Å": {"Si49": "Cl83 2.02, Cl81 2.02, Cl80 2.02, Cl73 2.02", "Cl80": "Si49 2.02"}, "loewdin_charges_e": {"Si49": 1.19, "Cl80": -0.2, "mean of all atoms": 0.08}, "homo_lumo_gap_eV": {"r²SCAN+rVV10": 7.08, "HSE06-D3(BJ)": 7.89}}]}, "structures": {"about": "Positions in Å of the reacting groups and the atoms that hold them, with the vacuum along +z. The minima and saddles are r²SCAN+rVV10's. The slab is periodic in its plane, so two bonded atoms may be printed a cell apart.", "the path's start": "Si33 -0.02 5.41 12.57; Si36 2.72 2.80 12.41; Si47 -1.36 1.22 13.66; Si48 1.31 3.97 13.97; Si49 1.74 4.92 16.12; Si51 2.23 0.43 14.93; Si56 0.40 2.00 14.97; Cl73 -0.19 5.22 16.70; Cl80 -0.28 1.96 16.91; Cl81 2.60 3.58 17.40; Cl83 2.65 6.70 16.50", "the saddle": "Si33 0.04 5.37 12.50; Si36 2.71 2.80 12.35; Si47 -1.35 1.25 13.72; Si48 1.49 4.10 13.91; Si49 1.53 4.33 17.52; Si51 2.22 0.45 14.90; Si56 0.53 2.17 14.71; Cl73 0.32 4.88 19.05; Cl80 -0.11 2.87 16.73; Cl81 2.89 2.96 18.09; Cl83 2.55 6.02 17.06", "the path's end": "Si33 0.00 5.40 12.44; Si36 2.72 2.75 12.32; Si47 -1.38 1.27 13.78; Si48 1.49 4.14 13.77; Si49 0.85 3.81 18.68; Si51 2.24 0.52 14.88; Si56 0.61 2.20 14.44; Cl73 -0.34 5.09 19.68; Cl80 -0.33 2.63 17.50; Cl81 1.85 2.62 19.97; Cl83 2.15 4.83 17.53"}, "notes_on_the_results": {"doubts": ["The layer is crowded, with a Cl of the reacting atom 3.10 Å from another atom's, and the energies include that strain or its relief."]}, "run_times": ["search for the lowest product with the learned potential PET-MAD and D3(BJ), 3 runs (82 to 84 atoms): 109 to 244 s each on 16 vCPUs (AMD EPYC).", "r²SCAN+rVV10 relaxation, with the learned potential PET-MAD choosing the steps, 9 runs (79 to 84 atoms): 23 to 394 s each on 16 vCPUs (AMD EPYC, Intel Xeon).", "r²SCAN+rVV10 single point, with a search for lower electronic states, 13 runs (79 to 84 atoms): 41 to 463 s each on 16 vCPUs (AMD EPYC, Intel Xeon).", "r²SCAN+rVV10 relaxation of a molecule in the DFT code, with the learned potential PET-MAD choosing the steps, 3 runs (2 to 5 atoms): 11 to 26 s each on 8 vCPUs (AMD EPYC).", "r²SCAN+rVV10 single point of a molecule in the DFT code, with a search for lower electronic states, 3 runs (2 to 5 atoms): 14 to 27 s each on 8 vCPUs (AMD EPYC, Intel Xeon).", "relaxations with the learned potential PET-MAD and D3(BJ) (84 atoms): 159 s on 8 vCPUs (AMD EPYC).", "search for the step's paths with the learned potential PET-MAD and D3(BJ) (84 atoms): 1,078 s on 16 vCPUs (Intel Xeon).", "starts for a second search with the learned potential PET-MAD and D3(BJ) (84 atoms): 193 s on 8 vCPUs (AMD EPYC).", "searches for saddles and their ends with a learned potential, and not DFT (84 atoms): 45 s on one shared H100.", "single points on a second search's paths with the learned potential PET-MAD and D3(BJ) (84 atoms): 37 s on 4 vCPUs (Intel Xeon).", "r²SCAN+rVV10 search for saddles and their ends in the DFT code, with the learned potential PET-MAD choosing the steps (84 atoms): 973 s on 16 vCPUs (Intel Xeon).", "first guesses at the step's saddles with the learned potential PET-MAD and D3(BJ) (84 atoms): 174 s on 16 vCPUs (Intel Xeon).", "relaxations with a learned potential, and not DFT (79 atoms): 7 s on one shared H100.", "checks of the proposed structures with the learned potential PET-MAD and D3(BJ) (84 atoms): 33 s on 8 vCPUs (AMD EPYC).", "rev-vdW-DF2 single point of a molecule in the DFT code, with a search for lower electronic states (5 atoms): 15 s on 8 vCPUs (AMD EPYC).", "RPBE single point of a molecule in the DFT code, with a search for lower electronic states (5 atoms): 9 s on 8 vCPUs (AMD EPYC).", "HSE06-D3(BJ) single point of a molecule in the DFT code, with a search for lower electronic states (5 atoms): 16 s on 8 vCPUs (AMD EPYC).", "rev-vdW-DF2 single point, with a search for lower electronic states (84 atoms): 36 s on 16 vCPUs (AMD EPYC).", "RPBE single point, with a search for lower electronic states (84 atoms): 26 s on 16 vCPUs (AMD EPYC).", "HSE06-D3(BJ) single point, with a search for lower electronic states (84 atoms): 16 s on one H200.", "rev-vdW-DF2 single points on 3 structures in the DFT code, with a search for lower electronic states (84 atoms): 250 s on 16 vCPUs (Intel Xeon).", "RPBE single points on 3 structures in the DFT code, with a search for lower electronic states (84 atoms): 235 s on 16 vCPUs (Intel Xeon).", "HSE06-D3(BJ) single points on 3 structures in the DFT code, with a search for lower electronic states (84 atoms): 47 s on one H200.", "r²SCAN+rVV10 force constants by finite differences in the DFT code, 4 runs (79 to 84 atoms): 198 to 627 s each on 16 vCPUs (AMD EPYC, Intel Xeon).", "r²SCAN+rVV10 force constants by finite differences in the DFT code (5 atoms): 68 s on 8 vCPUs (AMD EPYC).", "single points of a molecule or a capped cluster in HSE06-D3(BJ), ωB97M-V, r²SCAN+rVV10, in a triple-zeta basis, in the DFT code, 5 runs (5 to 24 atoms): 7 to 42 s each on 8 vCPUs (AMD EPYC, Intel Xeon).", "CCSD(T) of a molecule or a capped cluster in a triple-zeta basis, with MP2 in a quadruple-zeta one, in the DFT code, 3 runs (24 atoms): 166 to 326 s each on 32 vCPUs (AMD EPYC, Intel Xeon).", "CCSD(T) of a molecule or a capped cluster in a triple-zeta basis, with MP2 in a quadruple-zeta one, in the DFT code (19 atoms): 108 s on 16 vCPUs (AMD EPYC).", "CCSD(T) of a molecule or a capped cluster in a triple-zeta basis, with MP2 in a quadruple-zeta one, in the DFT code (5 atoms): 14 s on 8 vCPUs (AMD EPYC)."]}